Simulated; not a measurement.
{"formula": "HfMn2Al5", "space_group": "I4/mmm", "property": "phonon-limited electrical resistivity", "method": {"name": "Harmonic phonons and their coupling to each spin's electrons by linear response in PBEsol, without spin–orbit coupling, and then the Boltzmann equation with the spins held in the ground state's order, whose result our own script scales to the converged plasma energies", "program": "dft", "known_error": "It leaves out magnons and disorder of the spins, and in our tests it gave 0.24 to 0.79 times the measured resistivities of seven magnets that are ordered at 300 K, and Fe's current a polarisation of 21%, against 77% measured in a film (arXiv:2412.20531)."}, "notes": ["The mesh of phonons stands for a supercell 11 Å wide.", "The resistivity that is given without an axis is the inverse of the conductivity's mean over directions, any mean free path is a mean too, and each plasma energy a root mean square.", "Magnons and disorder of the spins are left out. They add to the resistivity and mix the two spins' currents, the more so the nearer the ordering temperature is, which isn't calculated here.", "A magnet's phonons are interpolated plainly, with no correction from the mesh for the Fermi surface, which can put λ a fifth or more off.", "These numbers are for spins that are held in order, which can itself make directions differ. If the real crystal orders only below 300 K, or not at all, then at 300 K its current isn't polarised, and any disordered moments may scatter more than the phonons do.", "It's in PBEsol since we don't run r²SCAN's linear response on magnets.", "The remaining notes are on the crystal's structure and ground state.", "r²SCAN can give a metal moments that are too large, or that the real one lacks, and can choose the wrong order."], "caution": "Some of these results are doubtful; see the notes after them.", "values": {"resistivity_300K_microohm_cm": 23, "resistivity_by_axis_300K_microohm_cm": {"a": 20, "c": 36}, "current_weighted_mean_free_path_300K_nm": 9.5, "currents_spin_polarisation_towards_the_majority_percent": 1, "largest_size_of_that_polarisation_along_any_direction_percent": 41, "carriers_by_spin": {"majority": {"plasma_energy_eV": 2.2, "states_at_fermi_level_per_eV_per_atom": 0.21, "electron_phonon_coupling_lambda": 0.21, "transport_electron_phonon_coupling": 0.21}, "minority": {"plasma_energy_eV": 2.4, "states_at_fermi_level_per_eV_per_atom": 0.22, "electron_phonon_coupling_lambda": 0.25, "transport_electron_phonon_coupling": 0.24}}}, "structure": {"cell": {"a": 3.957, "c": 15.503}, "sites": [["Hf", "2a", 0, 0, 0], ["Mn", "4e", 0, 0, 0.2431], ["Al", "2b", 0, 0, 0.5], ["Al", "8g", 0, 0.5, 0.1375]], "relaxed_in": "r²SCAN", "starting_structure": "a calculated one from the Open Quantum Materials Database"}, "ground_state": {"method": "r²SCAN", "program": "dft", "energy_above_hull_meV_per_atom": 0, "magnetic_order": "ferromagnetic"}, "notes_on_the_results": {"notes": ["The values aren't for the structure given, but for the one to which it relaxes again in PBEsol, where its volume is 3.2% smaller. The moments within its atoms' spheres are 29% below the ground state's, and its net moment is 4.43 μB per formula unit, against the ground state's 5.63.", "The current is shared between the spins by Ziman's formula, as if only phonons scattered, and no collision flipped a spin. Its polarisation is then +1% in the mean over directions, and runs from −10% to +41% with the direction.", "Any mean free path isn't scaled to the converged plasma energies, and its convergence wasn't checked. With an eighth of the points on the mesh for the Fermi surface, the resistivity differs by up to 6%. For any spin that carries much of the current, the full mesh's density of states is within 3% of the converged one. The phonons' own mesh wasn't refined. The phonons were calculated directly at none of the wavevectors that would double the primitive cell, so an instability there could be missed."]}, "run_times": {"this_property": ["PBEsol single point, 2 runs (8 atoms, spin-polarised): 4 s (64 k-points) and 7 s (800 k-points) on 4 vCPUs (AMD EPYC).", "PBEsol relaxation (8 atoms, 400 k-points, spin-polarised, 6 steps): 8 s on 16 vCPUs (Intel Xeon).", "PBEsol DFPT electron–phonon coupling with its ground state and Boltzmann resistivity (8 atoms, 243 k-points, 9-point q-mesh, 4,608-point fine k- and q-mesh, spin-polarised): 14 min on 60 vCPUs (Intel Xeon).", "Together these used 14 vCPU-hours."]}}